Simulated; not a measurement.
{"formula": "Bi3Te2Se", "space_group": "P-3m1", "property": "orbital make-up of the electronic states", "method": {"name": "r²SCAN+rVV10, with Löwdin's projections of the states", "program": "our DFT code", "known_error": "In our tests on 61 crystals, our DFT code and VASP agreed within 0.05 eV on a centre and 1 point on a share nine times in ten, but another choice of orbitals often changes a share by 10 to 60% of itself, and typically moves a centre by 0.1 eV, or by 0.3 for an early metal's d and 0.7 for a metal's p."}, "notes": ["Our DFT code projects the states on free atoms' orbitals, made orthogonal by Löwdin's method, and our own script averages over energy, so counts and shares are approximate.", "A shell's centre is the mean energy of the middle 80% of its filled states, over all its element's atoms, and its marks are the means around their 10% and 90% points. Its count includes its share of the bonds, so a formally empty shell has one too.", "Energies are from the Fermi level, and states are counted down to −17 eV. A shell may have gaps between its marks, so its centre is a mean and needn't be a level. Weight in a distant band can pull a mark far out, and the centre too.", "Densities of states are of both spins, and are converged to about 5%, except beside narrow peaks and in dips. Those at the Fermi level are averaged over about 0.1 eV, so beside a steep edge they take in its tail.", "The rest of the states lies in shells that aren't named, such as most elements' outer s, or in no orbital, as between the atoms.", "These states are calculated without spin–orbit coupling, which would split Bi 6p, Se 4p and Te 5p."], "caution": "The crystal's structure or ground state is in some doubt; see the notes after the results.", "structure": {"cell": {"a": 4.354, "c": 24.275}, "sites": [["Bi", "2c", 0, 0, 0.112], ["Bi", "2d", "1/3", "2/3", 0.2816], ["Bi", "2d", "1/3", "2/3", 0.5347], ["Te", "2c", 0, 0, 0.3538], ["Te", "2d", "1/3", "2/3", 0.8026], ["Se", "2d", "1/3", "2/3", 0.0535]], "relaxed_in": "r²SCAN+rVV10", "starting_structure": "a calculated one from the Open Quantum Materials Database"}, "values": {"filled_shells": {"Bi 6s": {"electrons_per_atom": 1.9, "centre_eV": -11.21, "lower_mark_eV": -13.5, "upper_mark_eV": -5.7}, "Bi 6p": {"electrons_per_atom": 2.7, "centre_eV": null, "lower_mark_eV": null, "upper_mark_eV": -1.3}, "Te 5s": {"electrons_per_atom": 1.9, "centre_eV": -11.5, "lower_mark_eV": -13.2, "upper_mark_eV": -8.2}, "Te 5p": {"electrons_per_atom": 4.4, "centre_eV": -3.03, "lower_mark_eV": -5.8, "upper_mark_eV": -1.5}, "Se 4p": {"electrons_per_atom": 4.4, "centre_eV": -3.14, "lower_mark_eV": -5.5, "upper_mark_eV": -1.4}}, "states_at_the_fermi_level_per_eV_per_atom": 0.028, "mean_states_per_eV_per_atom_in_ranges_from_the_fermi_level": {"−1.5 to 0 eV": 0.31, "−0.3 to 0 eV": 0.046, "0 to 0.3 eV": 0.051, "0 to 1.5 eV": 0.55}, "shares_at_the_fermi_level_percent": {"Bi 6p": 73, "Te 5s": 8, "Te 5p": 8, "Bi 6s": 3, "Se 4p": 3, "the rest": 4}, "states_at_the_fermi_level_per_eV_per_atom_of_its_element": {"Bi 6s": 0.002, "Bi 6p": 0.041, "Te 5s": 0.007, "Te 5p": 0.007, "Se 4p": 0.005}}, "ground_state": {"method": "r²SCAN+rVV10", "program": "our DFT code", "energy_above_hull_meV_per_atom": 32, "magnetic_order": "none"}, "notes_on_the_results": {"notes": ["Part of Bi 6p lies far down, among the s bands, which pull its lower mark down to −9.0 eV, and can pull its centre too, which comes out at −3.63 eV, so neither is given as a value.", "Within 1.5 eV of the Fermi level the density of states, per eV and atom and averaged over about 0.1 eV, is highest (1.08) at +1.05 eV. Within 1.5 eV of the Fermi level it is lowest (0.022) at +0.05 eV.", "The remaining notes are on the crystal's structure and ground state.", "Another structure of this formula, one from OQMD in space group P-3m1 too but with its atoms arranged differently, lies 31 meV per atom below the crystal.", "The ground state's bands, in r²SCAN+rVV10, touch or overlap only slightly, and that functional can close a real gap.", "Spin–orbit coupling takes the ground state's density of states at the Fermi level from 0.03 to 0.08 per eV per atom."]}, "run_times": {"this_property": ["Our DFT code, r²SCAN+rVV10 single point with density of states (12 atoms, 192 k-points, 867-point k-mesh for the density of states): 39 s on 16 vCPUs (AMD EPYC)."]}}